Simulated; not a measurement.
{"formula": "Zn2SeS", "space_group": "R3m", "property": "Pockels effect", "method": {"name": "r²SCAN perturbation theory for χ⁽²⁾, the Raman tensors, the Born charges and the vibrations at Γ, in a clamped cell at 0 K and at low optical frequency", "program": "The DFT code, with our own scripts for combining those by Veithen, Gonze and Ghosez's formula", "known_error": "In our tests on ten bulk crystals with gaps over 1.5 eV in r²SCAN, a main entry was typically 16% from the measured one and 0.6 to 1.3 times it, but three or four times off against films of AlN and GaN, and other entries were rougher."}, "notes": ["r is in Voigt's notation, with x along a and z along c. Symmetry gives the entries that aren't listed, and all change sign in the inverted crystal.", "Each largest value is over all polarisations of the light and directions of the field. The field's sense, which isn't given, is the one that makes r positive, and its parts' signs follow that.", "A field E changes the refractive index n by −n³rE/2.", "The remaining notes are on the crystal's structure and ground state.", "The gap in r²SCAN is typically 20 to 30% too narrow, by our tests."], "values": {"largest_r_pm_per_V": 2.45, "largest_n3r_pm_per_V": 35.1, "largest_n3r_over_the_permittivity_along_the_field_pm_per_V": 3.89, "of_the_largest_r": {"light_polarised": "along c", "field": "along c", "electrons_part_pm_per_V": 2.11, "ions_part_pm_per_V": 0.34, "clamped_permittivity_along_the_field": 9.02, "vibrations_that_give_most": [{"frequency_cm-1": 301, "part_pm_per_V": 0.21, "kinetic_energy": "82% on S and 13% on Zn"}, {"frequency_cm-1": 210, "part_pm_per_V": 0.19, "kinetic_energy": "59% on Se and 41% on Zn"}, {"frequency_cm-1": 188, "part_pm_per_V": -0.05, "kinetic_energy": "92% on Zn"}]}, "r_pm_per_V": {"r33": -2.45, "r22": 1.72, "r51": 1.18, "r13": 1.18}, "electrons_parts_pm_per_V": {"r33": -2.11, "r22": 1.41, "r51": 0.97, "r13": 0.97}, "ions_parts_pm_per_V": {"r33": -0.34, "r22": 0.3, "r51": 0.21, "r13": 0.21}, "refractive_indices_for_light_polarised": {"across c": 2.433, "along c": 2.428}}, "structure": {"cell": {"a": 3.908, "c": 19.163}, "sites": [["Zn", "3a", 0, 0, 0], ["Zn", "3a", 0, 0, 0.4926], ["Se", "3a", 0, 0, 0.6207], ["S", "3a", 0, 0, 0.1216]], "relaxed_in": "r²SCAN", "starting_structure": "a calculated one from the Materials Project"}, "ground_state": {"method": "r²SCAN", "program": "dft", "energy_above_hull_meV_per_atom": 13, "magnetic_order": "none"}, "notes_on_the_results": {"notes": ["The electrons' response keeps r²SCAN's own gap, which is about 2.0 eV on its k-mesh, though a mesh can miss the band edges. The cell is clamped, as above its acoustic resonances, so the part that a piezoelectric strain adds is left out.", "The product n³r is largest for about the same light and field as r.", "The ratio of n³r to the clamped permittivity along the field is largest for about the same light and field as r."]}, "run_times": {"this_property": ["r²SCAN DFPT Raman tensors and χ⁽²⁾ with their ground state (4 atoms, 6×6×6 k-mesh, 10×10×10 k-mesh for the density and further k-points of its own for the field's response): 62 s on 16 vCPUs (AMD EPYC).", "r²SCAN DFPT Γ-point phonons, permittivity and Born charges with their ground state (4 atoms, 196 k-points, further k-points of its own for the field's response): 41 s on 4 vCPUs (AMD EPYC).", "Together these used 19 vCPU-minutes."]}}